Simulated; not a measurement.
{"formula": "NaMo(SO4)2", "space_group": "P-3", "property": "Bader charges", "method": {"name": "r²SCAN+U (U = 2.7 eV on Mo), with Bader's analysis of the density", "program": "our DFT code", "known_error": "In our tests on over 100 crystals, our DFT code's and VASP's mean charges of an element differed by 0.01 e in the median, and by about 0.3 e at most, in perchlorates, where our DFT code's match a calculation with all the electrons."}, "notes": ["A Bader charge is not an oxidation state: in a salt it's usually smaller, and in an alloy it also counts how the atoms share the space.", "Our own script averages the atoms' charges, and gives any maximum of the density on a bond between two like atoms of a non-metal or metalloid to those atoms.", "The remaining notes are on the crystal's structure and ground state.", "The gap in r²SCAN+U may be too narrow, but a U on Mo or W can also open a gap in a crystal that is really a metal.", "r²SCAN+U can choose the wrong magnetic order, or give one to a crystal that really has none."], "caution": "The crystal's structure or ground state is in some doubt; see the notes after the results.", "structure": {"cell": {"a": 4.836, "c": 7.566}, "sites": [["Na", "1a", 0, 0, 0], ["Mo", "1b", 0, 0, 0.5], ["S", "2d", "1/3", "2/3", 0.2559], ["O", "2d", "1/3", "2/3", 0.0651], ["O", "6g", 0.0584, 0.3644, 0.3237]], "relaxed_in": "r²SCAN+U (U = 2.7 eV on Mo)", "starting_structure": "a calculated one from the Alexandria database"}, "values": {"mean_charges_e": {"Na": 0.94, "Mo": 2.14, "S": 4.09, "O": -1.41}, "mean_basin_volumes_Å3": {"Na": 10.3, "Mo": 12.6, "S": 3.5, "O": 15.4}}, "ground_state": {"method": "r²SCAN+U", "program": "our DFT code", "energy_above_hull_meV_per_atom": 0, "magnetic_order": "ferromagnetic", "kind_of_order_is_decided_in_this_method": false}, "notes_on_the_results": {"notes": ["The remaining notes are on the crystal's structure and ground state.", "The magnetic order is undecided, since the lowest states are too close to rank with confidence."]}, "run_times": {"this_property": ["Our DFT code, r²SCAN+U single point with Bader charges (12 atoms, 288 k-points, spin-polarised): 18 s on 16 vCPUs (Intel Xeon)."]}}